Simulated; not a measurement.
{"formula": "ZnWN2", "space_group": "P6_3/mmc", "property": "point defect", "of": {"defect": "Li on Zn's site"}, "method": {"name": "DD-RSH-CAM supercell at one k-point, with the atoms held where r²SCAN left them after a search in PBEsol, and corrected for its size", "program": "VASP 6.6.1, with our DFT code for the band gap and the permittivities, and pydefect 0.10.1 for the correction", "known_error": "Four deep acceptors' levels were 0.4 to 1.2 eV deeper than measured."}, "notes": ["Charges from +1 to −1 were calculated, in a supercell of 96 atoms whose images lie 10.1 Å apart. There, at one mean-value k-point, away from Γ, VASP relaxed eight defect structures with PBEsol, and then, with r²SCAN, the best at each charge that the defect held. A relaxation stops, often at its first step in the second functional, once it is predicted to gain under 4 meV more in the first or 8 meV in the second, and that gain is counted. One that runs out of steps may have up to 50 meV left. The size correction (after Kumagai and Oba) uses a static permittivity of 18 to 36 by axis.", "Only the nearest neighbours are listed, so longer bonds may be left out.", "A shallow level's depth isn't the hybrid's own, since the model takes its mass and permittivity from the study in r²SCAN."], "caution": "Some of these results are doubtful; see the notes after them.", "structure": {"cell": {"a": 2.904, "c": 10.768}, "sites": [["Zn", "2a", 0, 0, 0], ["W", "2c", "1/3", "2/3", 0.25], ["N", "4f", "1/3", "2/3", 0.6294]], "relaxed_in": "r²SCAN", "starting_structure": "a calculated one from the Open Quantum Materials Database"}, "values": {"host_band_gap_eV": 0.84, "stable_charges": [0, -1], "transition_levels": [{"charges": "0/-1", "above_valence_band_eV": 0.01, "below_conduction_band_eV": 0.83, "kind": "shallow acceptor"}]}, "ground_state": {"method": "r²SCAN", "program": "our DFT code", "energy_above_hull_meV_per_atom": 35, "magnetic_order": "none"}, "notes_on_the_results": {"notes": ["VASP then ran DD-RSH-CAM on two of the defect's structures and on the perfect cell, with the atoms held. Those are the states that were stable in r²SCAN or might become so, and the hybrid hasn't tested any other charge. The valence-band top is the perfect cell's highest level, moved by r²SCAN's step from its k-point to the true top, and the gap of 0.8 eV is DD-RSH-CAM's by our DFT code. These values leave out spin–orbit coupling, which hardly changes the ground state's gap. DD-RSH-CAM's share of exact exchange falls from 100% at short range to 8% at long range, which is the inverse of the crystal's electronic permittivity, and is half way between at 0.3 Å. Where a band edge is made of d levels whose shell isn't full, DD-RSH-CAM's gap can be far too wide: by 1 to 3 eV in the monoxides from MnO to NiO (Liu et al., 2020, J. Phys.: Condens. Matter 32, 015502). In our tests it is 0.7 eV too wide in TiO₂, whose shell is empty, and in LiCoO₂, whose cobalt has no moment, it is 6.5 eV where HSE06 gives 4.2.", "As the Fermi level rises through the gap, the defect's charge goes from 0 to −1. (0/−1) is shallow: no deeper state of its hole was found, and a hydrogen-like model with a calculated band mass of 0.62 free-electron masses binds it by roughly 0.01 eV. No positive state was found to be stable in the gap.", "Counting from the valence-band top, the study from r²SCAN's energies, in HSE06's gap of 1.0 eV, has (0/−1) shallow, about 0.01 eV from the valence-band top by a hydrogen-like model.", "At a charge of −1, it has 6 N at 2.19 to 2.22 Å, where Zn had 6 N at 2.18 Å.", "In DD-RSH-CAM some of the charge is in a band at a charge of 0, so that state is left out.", "These further numbers aren't settled. A state at a charge of 0 isn't counted, since some of the charge is in a band. If it is counted, then by DD-RSH-CAM's own states, at 0 and −1, (0/−1) lies 0.03 eV inside the valence band. The energy of so spread a hole depends on the cell. At its one k-point, the perfect crystal's highest filled level lies 0.37 eV below the valence-band top, and the hole gains up to 0.16 eV by exchange with itself.", "The remaining notes are on the crystal's structure and ground state.", "Another structure of this formula, one built by analogy with a form of ZnMoN₂, in space group P6_3mc, lies 24 meV per atom below the crystal.", "In r²SCAN, a gap as narrow as this crystal's is often half the real one, or less."]}, "run_times": {"this_property": ["Our DFT code, r²SCAN DFPT permittivity and Born charges with their ground state (8 atoms, 243 k-points, further k-points of its own for the field's response): 18 s on 4 vCPUs (AMD EPYC).", "Our DFT code, RPA@r²SCAN dielectric matrix at one q-point with its ground state (8 atoms, 9 k-points, 706 empty bands, 150 eV screening cutoff): 4 s on 4 vCPUs (AMD EPYC).", "Our DFT code, DD-RSH-CAM single point, 2 runs (8 atoms, 243 k-points): 18 to 23 s each on 16 vCPUs (AMD EPYC).", "Our DFT code, DD-RSH-CAM's screened stand-in single point with band energies (8 atoms, 243 k-points, bands at 2 k-points): 26 s on 16 vCPUs (AMD EPYC).", "Our DFT code, r²SCAN single point (8 atoms, 192 k-points): 8 s on 4 vCPUs (Intel Xeon Platinum 8375C).", "Our DFT code, HSE06 single point with band energies (8 atoms, 243 k-points, bands at 2 k-points): 37 s on 16 vCPUs (AMD EPYC).", "Our DFT code, HSE06 single point (8 atoms, 243 k-points): 33 s on 16 vCPUs (Intel Xeon).", "Our DFT code, r²SCAN single point with band energies (8 atoms, 300 k-points, bands at 4 k-points): 6 s on 4 vCPUs (AMD EPYC).", "Our DFT code, r²SCAN DFPT Γ-point phonons, permittivity and Born charges with their ground state (8 atoms, 243 k-points, further k-points of its own for the field's response): 15 s on 16 vCPUs (AMD EPYC).", "pydefect, finite-size charge corrections, 8 runs: 2 s each on 4 vCPUs, summing to 16 s.", "Its runs, timed or not, include those on the perfect crystal, and the semilocal search for the defect's structures."]}}